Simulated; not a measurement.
{"material": "amorphous Al₀.₉Sr₀.₁O₁.₄₅ on GaN", "family": "amorphous insulators on GaN and silicon carbide", "design": {"channel": "GaN", "host": "Al", "guest": "Sr", "share": 0.1, "nitrogen": 0}, "what": "one periodic stack of amorphous Al₀.₉Sr₀.₁O₁.₄₅ and GaN(0001), with two interfaces", "formula": "Al46Ga120Sr5H18N120O83", "method": "Quenched from the melt with the learned potential PET-MAD, and partly relaxed in r²SCAN with the channel's inner planes held. The barriers use this stack's line-up, HSE06 edges for the channel, and dielectric-dependent PBE0 edges for the vibrating glass. The channel is two mirrored halves, whose backs are capped with hydrogen and face each other across a gap.", "check_against_measurements": {"summary": "Barriers for holes were compared with 18 photoemission values from three groups, mostly of simple oxides on GaN. A change of insulator within one group's values was 0.63 eV off, against 1.03 eV for predicting no change, but among the metal oxides alone it was hardly better than predicting no change. Barriers for electrons failed the same check (1.6 eV off, no better than no change), and oxynitrides, the interface's own dipole and the other properties are unchecked.", "properties": {"barrier for holes": {"bar": "missed, with an error in a change of 0.63 eV, where 0.5 was allowed and predicting no change gives 1.03", "least_change_taken_as_resolved": "0.65 eV"}}, "failed": {"barrier for electrons": "an error in a change of 1.63 eV, against a bar of 0.50 and 1.60 for predicting no change"}}, "known_limit": "Against 12 measured cases on GaN and SiC, ten of this method's conduction edges were within about 0.8 eV, as often high as low. MgO's was about 3 eV too low, and that of an oxide of Al and Ti 1.5 eV too high. So a change in the barrier for electrons between insulators was no better than predicting none.", "caveats": ["By our own rule, a cell is partly crystallised if its cations' strongest Bragg peak is over half a perfect crystal's. Glassy ones have 0.15 to 0.4 of it, and some lie between.", "The hybrid's gaps of these glasses can miss those of real films by about 2 eV either way. Silica's is 9.9 eV against a measured 8.9 (Afanas'ev and Stesmans, 2000), and MgO's barriers on GaN are 2.3 eV for holes and 0.1 for electrons, against a measured 1.2 and 2.8 (Supardan and colleagues, 2019)."], "against_photoemission": "This very pair wasn't compared. In the check's Al₂O₃ on GaN, the insulator's conduction edge over the channel's valence edge is 0.13 eV above the median of 3 series of measurements (whose values span 0.8 eV), and the barrier for holes is within 0.1 eV of the median of 2 series of measurements (whose values span 0.8 eV). This design may miss by another amount.", "quench_ps": 13.8, "partly_crystallised": false, "strongest_bragg_peak_of_the_cations": 0.147, "barriers_ev": {"electrons": 2.305, "holes": 1.699}, "r2scan_gap_at_one_k_point_ev": 2.369, "largest_force_left_ev_angstrom": 0.058, "structure_from_learned_potential": {"lattice_angstrom": [[9.567, 5.524, 0.0], [-9.567, 5.524, 0.0], [0.0, 0.0, 47.82]], "sites_fractional": [["Ga", 0.0067, 0.5085, 0.5844], ["Ga", 0.1715, 0.8428, 0.5885], ["Ga", 0.0004, 0.0055, 0.5861], ["Ga", 0.1734, 0.3417, 0.5851], ["Ga", 0.3402, 0.6765, 0.5883], ["Ga", 0.3383, 0.1728, 0.5844], ["Ga", 0.5061, 0.5066, 0.584], ["Ga", 0.6688, 0.8351, 0.586], ["Ga", 0.5124, 0.0062, 0.5892], ["Ga", 0.6733, 0.3395, 0.5879], ["Ga", 0.8394, 0.6719, 0.5883], ["Ga", 0.8402, 0.1737, 0.585], ["N", 0.173, 0.6774, 0.5739], ["N", 0.343, 0.0059, 0.5746], ["N", 0.1683, 0.1719, 0.5725], ["N", 0.3392, 0.5088, 0.5727], ["N", 0.5039, 0.8371, 0.5734], ["N", 0.5069, 0.3384, 0.5731], ["N", 0.6732, 0.672, 0.5727], ["N", 0.8343, 0.0035, 0.5734], ["N", 0.673, 0.1733, 0.5732], ["N", 0.8387, 0.5066, 0.5733], ["N", 0.0033, 0.8398, 0.5738], ["N", 0.0076, 0.341, 0.572], ["Ga", 0.1682, 0.6688, 0.5328], ["Ga", 0.3349, 0.9998, 0.5332], ["Ga", 0.1664, 0.1671, 0.5319], ["Ga", 0.334, 0.5018, 0.5321], ["Ga", 0.5, 0.8336, 0.5328], ["Ga", 0.5016, 0.3338, 0.5321], ["Ga", 0.6683, 0.6678, 0.5322], ["Ga", 0.8333, 0.0001, 0.5322], ["Ga", 0.6666, 0.1671, 0.5327], ["Ga", 0.8334, 0.5008, 0.5326], ["Ga", 0.0003, 0.8335, 0.533], ["Ga", 0.001, 0.3343, 0.5316], ["N", 0.0, 0.5, 0.519], ["N", 0.1667, 0.8333, 0.519], ["N", 0.0, 0.0, 0.519], ["N", 0.1667, 0.3333, 0.519], ["N", 0.3333, 0.6667, 0.519], ["N", 0.3333, 0.1667, 0.519], ["N", 0.5, 0.5, 0.519], ["N", 0.6667, 0.8333, 0.519], ["N", 0.5, 0.0, 0.519], ["N", 0.6667, 0.3333, 0.519], ["N", 0.8333, 0.6667, 0.519], ["N", 0.8333, 0.1667, 0.519], ["Ga", 0.0, 0.5, 0.4781], ["Ga", 0.1667, 0.8333, 0.4781], ["Ga", 0.0, 0.0, 0.4781], ["Ga", 0.1667, 0.3333, 0.4781], ["Ga", 0.3333, 0.6667, 0.4781], ["Ga", 0.3333, 0.1667, 0.4781], ["Ga", 0.5, 0.5, 0.4781], ["Ga", 0.6667, 0.8333, 0.4781], ["Ga", 0.5, 0.0, 0.4781], ["Ga", 0.6667, 0.3333, 0.4781], ["Ga", 0.8333, 0.6667, 0.4781], ["Ga", 0.8333, 0.1667, 0.4781], ["N", 0.1667, 0.6667, 0.4647], ["N", 0.3333, 1.0, 0.4647], ["N", 0.1667, 0.1667, 0.4647], ["N", 0.3333, 0.5, 0.4647], ["N", 0.5, 0.8333, 0.4647], ["N", 0.5, 0.3333, 0.4647], ["N", 0.6667, 0.6667, 0.4647], ["N", 0.8333, 1.0, 0.4647], ["N", 0.6667, 0.1667, 0.4647], ["N", 0.8333, 0.5, 0.4647], ["N", 0.0, 0.8333, 0.4647], ["N", 1.0, 0.3333, 0.4647], ["Ga", 0.1667, 0.6667, 0.4238], ["Ga", 0.3333, 1.0, 0.4238], ["Ga", 0.1667, 0.1667, 0.4238], ["Ga", 0.3333, 0.5, 0.4238], ["Ga", 0.5, 0.8333, 0.4238], ["Ga", 0.5, 0.3333, 0.4238], ["Ga", 0.6667, 0.6667, 0.4238], ["Ga", 0.8333, 1.0, 0.4238], ["Ga", 0.6667, 0.1667, 0.4238], ["Ga", 0.8333, 0.5, 0.4238], ["Ga", 0.0, 0.8333, 0.4238], ["Ga", 1.0, 0.3333, 0.4238], ["N", 0.0, 0.5, 0.4104], ["N", 0.1667, 0.8333, 0.4104], ["N", 0.0, 0.0, 0.4104], ["N", 0.1667, 0.3333, 0.4104], ["N", 0.3333, 0.6667, 0.4104], ["N", 0.3333, 0.1667, 0.4104], ["N", 0.5, 0.5, 0.4104], ["N", 0.6667, 0.8333, 0.4104], ["N", 0.5, 0.0, 0.4104], ["N", 0.6667, 0.3333, 0.4104], ["N", 0.8333, 0.6667, 0.4104], ["N", 0.8333, 0.1667, 0.4104], ["Ga", 0.0, 0.5, 0.3695], ["Ga", 0.1667, 0.8333, 0.3695], ["Ga", 0.0, 0.0, 0.3695], ["Ga", 0.1667, 0.3333, 0.3695], ["Ga", 0.3333, 0.6667, 0.3695], ["Ga", 0.3333, 0.1667, 0.3695], ["Ga", 0.5, 0.5, 0.3695], ["Ga", 0.6667, 0.8333, 0.3695], ["Ga", 0.5, 0.0, 0.3695], ["Ga", 0.6667, 0.3333, 0.3695], ["Ga", 0.8333, 0.6667, 0.3695], ["Ga", 0.8333, 0.1667, 0.3695], ["N", 0.1667, 0.6667, 0.3561], ["N", 0.3333, 1.0, 0.3561], ["N", 0.1667, 0.1667, 0.3561], ["N", 0.3333, 0.5, 0.3561], ["N", 0.5, 0.8333, 0.3561], ["N", 0.5, 0.3333, 0.3561], ["N", 0.6667, 0.6667, 0.3561], ["N", 0.8333, 1.0, 0.3561], ["N", 0.6667, 0.1667, 0.3561], ["N", 0.8333, 0.5, 0.3561], ["N", 0.0, 0.8333, 0.3561], ["N", 1.0, 0.3333, 0.3561], ["H", 0.3333, 1.0, 0.3348], ["H", 0.1667, 0.1667, 0.3348], ["H", 0.3333, 0.5, 0.3348], ["H", 0.5, 0.8333, 0.3348], ["H", 0.6667, 0.6667, 0.3348], ["H", 0.6667, 0.1667, 0.3348], ["H", 0.8333, 0.5, 0.3348], ["H", 0.0, 0.8333, 0.3348], ["H", 1.0, 0.3333, 0.3348], ["Ga", 0.9988, 0.4952, 0.0005], ["Ga", 0.1636, 0.8302, 0.0006], ["Ga", 0.9999, 0.9984, 0.9998], ["Ga", 0.1744, 0.3356, 0.9999], ["Ga", 0.3381, 0.6664, 0.9977], ["Ga", 0.3284, 0.1622, 0.002], ["Ga", 0.5009, 0.5008, 0.0018], ["Ga", 0.6651, 0.84, 0.9985], ["Ga", 0.503, 0.0032, 0.0006], ["Ga", 0.6645, 0.3343, 0.0022], ["Ga", 0.8359, 0.6687, 0.0008], ["Ga", 0.8384, 0.1694, 0.0013], ["N", 0.1681, 0.6633, 0.0118], ["N", 0.3326, 0.9954, 0.0138], ["N", 0.1655, 0.1665, 0.0141], ["N", 0.3367, 0.5038, 0.0141], ["N", 0.4976, 0.8347, 0.0133], ["N", 0.4957, 0.3311, 0.0147], ["N", 0.6697, 0.6731, 0.0124], ["N", 0.8338, 0.0006, 0.0131], ["N", 0.6701, 0.1694, 0.014], ["N", 0.8339, 0.4995, 0.0139], ["N", 0.9993, 0.8316, 0.0145], ["N", 0.0053, 0.3341, 0.0133], ["Ga", 0.1678, 0.6664, 0.0536], ["Ga", 0.3334, 0.999, 0.0546], ["Ga", 0.1662, 0.1667, 0.0545], ["Ga", 0.3335, 0.5009, 0.0544], ["Ga", 0.4993, 0.8329, 0.054], ["Ga", 0.499, 0.333, 0.0551], ["Ga", 0.6675, 0.6685, 0.0539], ["Ga", 0.8333, 0.9994, 0.054], ["Ga", 0.667, 0.1667, 0.0547], ["Ga", 0.8338, 0.5003, 0.0547], ["Ga", 1.0, 0.8334, 0.0547], ["Ga", 0.0011, 0.3335, 0.0544], ["N", 0.0, 0.5, 0.0677], ["N", 0.1667, 0.8333, 0.0677], ["N", 0.0, 0.0, 0.0677], ["N", 0.1667, 0.3333, 0.0677], ["N", 0.3333, 0.6667, 0.0677], ["N", 0.3333, 0.1667, 0.0677], ["N", 0.5, 0.5, 0.0677], ["N", 0.6667, 0.8333, 0.0677], ["N", 0.5, 0.0, 0.0677], ["N", 0.6667, 0.3333, 0.0677], ["N", 0.8333, 0.6667, 0.0677], ["N", 0.8333, 0.1667, 0.0677], ["Ga", 0.0, 0.5, 0.1086], ["Ga", 0.1667, 0.8333, 0.1086], ["Ga", 0.0, 0.0, 0.1086], ["Ga", 0.1667, 0.3333, 0.1086], ["Ga", 0.3333, 0.6667, 0.1086], ["Ga", 0.3333, 0.1667, 0.1086], ["Ga", 0.5, 0.5, 0.1086], ["Ga", 0.6667, 0.8333, 0.1086], ["Ga", 0.5, 0.0, 0.1086], ["Ga", 0.6667, 0.3333, 0.1086], ["Ga", 0.8333, 0.6667, 0.1086], ["Ga", 0.8333, 0.1667, 0.1086], ["N", 0.1667, 0.6667, 0.122], ["N", 0.3333, 1.0, 0.122], ["N", 0.1667, 0.1667, 0.122], ["N", 0.3333, 0.5, 0.122], ["N", 0.5, 0.8333, 0.122], ["N", 0.5, 0.3333, 0.122], ["N", 0.6667, 0.6667, 0.122], ["N", 0.8333, 1.0, 0.122], ["N", 0.6667, 0.1667, 0.122], ["N", 0.8333, 0.5, 0.122], ["N", 0.0, 0.8333, 0.122], ["N", 1.0, 0.3333, 0.122], ["Ga", 0.1667, 0.6667, 0.1629], ["Ga", 0.3333, 1.0, 0.1629], ["Ga", 0.1667, 0.1667, 0.1629], ["Ga", 0.3333, 0.5, 0.1629], ["Ga", 0.5, 0.8333, 0.1629], ["Ga", 0.5, 0.3333, 0.1629], ["Ga", 0.6667, 0.6667, 0.1629], ["Ga", 0.8333, 1.0, 0.1629], ["Ga", 0.6667, 0.1667, 0.1629], ["Ga", 0.8333, 0.5, 0.1629], ["Ga", 0.0, 0.8333, 0.1629], ["Ga", 1.0, 0.3333, 0.1629], ["N", 0.0, 0.5, 0.1763], ["N", 0.1667, 0.8333, 0.1763], ["N", 0.0, 0.0, 0.1763], ["N", 0.1667, 0.3333, 0.1763], ["N", 0.3333, 0.6667, 0.1763], ["N", 0.3333, 0.1667, 0.1763], ["N", 0.5, 0.5, 0.1763], ["N", 0.6667, 0.8333, 0.1763], ["N", 0.5, 0.0, 0.1763], ["N", 0.6667, 0.3333, 0.1763], ["N", 0.8333, 0.6667, 0.1763], ["N", 0.8333, 0.1667, 0.1763], ["Ga", 0.0, 0.5, 0.2172], ["Ga", 0.1667, 0.8333, 0.2172], ["Ga", 0.0, 0.0, 0.2172], ["Ga", 0.1667, 0.3333, 0.2172], ["Ga", 0.3333, 0.6667, 0.2172], ["Ga", 0.3333, 0.1667, 0.2172], ["Ga", 0.5, 0.5, 0.2172], ["Ga", 0.6667, 0.8333, 0.2172], ["Ga", 0.5, 0.0, 0.2172], ["Ga", 0.6667, 0.3333, 0.2172], ["Ga", 0.8333, 0.6667, 0.2172], ["Ga", 0.8333, 0.1667, 0.2172], ["N", 0.1667, 0.6667, 0.2306], ["N", 0.3333, 1.0, 0.2306], ["N", 0.1667, 0.1667, 0.2306], ["N", 0.3333, 0.5, 0.2306], ["N", 0.5, 0.8333, 0.2306], ["N", 0.5, 0.3333, 0.2306], ["N", 0.6667, 0.6667, 0.2306], ["N", 0.8333, 1.0, 0.2306], ["N", 0.6667, 0.1667, 0.2306], ["N", 0.8333, 0.5, 0.2306], ["N", 0.0, 0.8333, 0.2306], ["N", 1.0, 0.3333, 0.2306], ["H", 0.3333, 1.0, 0.252], ["H", 0.1667, 0.1667, 0.252], ["H", 0.3333, 0.5, 0.252], ["H", 0.5, 0.8333, 0.252], ["H", 0.6667, 0.6667, 0.252], ["H", 0.6667, 0.1667, 0.252], ["H", 0.8333, 0.5, 0.252], ["H", 0.0, 0.8333, 0.252], ["H", 1.0, 0.3333, 0.252], ["Al", 0.6661, 0.5059, 0.948], ["Al", 0.3467, 0.7065, 0.6822], ["O", 0.6916, 0.5037, 0.7334], ["Sr", 0.0831, 0.7734, 0.6744], ["O", 0.32, 0.1161, 0.8659], ["O", 0.2467, 0.1596, 0.7791], ["Al", 0.037, 0.3251, 0.8805], ["Al", 0.0636, 0.1091, 0.7811], ["O", 0.9549, 0.4224, 0.8705], ["O", 0.3269, 0.4135, 0.9138], ["O", 0.9466, 0.7954, 0.8068], ["O", 0.8733, 0.307, 0.768], ["O", 0.3315, 0.6851, 0.7635], ["Sr", 0.6106, 0.1715, 0.781], ["Al", 0.8702, 0.0673, 0.8303], ["O", 0.9803, 0.4875, 0.9604], ["Al", 0.1698, 0.0322, 0.6367], ["Al", 0.4039, 0.5335, 0.941], ["O", 0.6342, 0.9683, 0.9141], ["O", 0.4464, 0.9786, 0.748], ["O", 0.4001, 0.466, 0.7502], ["Al", 0.7403, 0.493, 0.8426], ["Al", 0.8121, 0.8222, 0.7499], ["O", 0.5596, 0.0028, 0.6252], ["O", 0.3738, 0.6659, 0.9595], ["O", 0.9086, 0.2561, 0.7141], ["O", 0.5254, 0.6682, 0.9184], ["O", 0.6293, 0.3319, 0.864], ["O", 0.0178, 0.9928, 0.9629], ["O", 0.8055, 0.4022, 0.8201], ["O", 0.6032, 0.1191, 0.6984], ["O", 0.0416, 0.1466, 0.8164], ["O", 0.5084, 0.5044, 0.6235], ["O", 0.0138, 0.0361, 0.6255], ["Al", 0.522, 0.9127, 0.8847], ["O", 0.224, 0.9455, 0.9156], ["Al", 0.1755, 0.5156, 0.6375], ["O", 0.1621, 0.878, 0.6257], ["O", 0.3202, 0.8418, 0.694], ["O", 0.05, 0.6479, 0.9138], ["Al", 0.3523, 0.3583, 0.6369], ["O", 0.3716, 0.332, 0.6714], ["Al", 0.1564, 0.9931, 0.9461], ["O", 0.0141, 0.4909, 0.624], ["Al", 0.5078, 0.7973, 0.9344], ["O", 0.6459, 0.8888, 0.9621], ["O", 0.5294, 0.037, 0.8605], ["Sr", 0.192, 0.9144, 0.8315], ["Al", 0.3907, 0.2754, 0.8018], ["O", 0.126, 0.8126, 0.9621], ["O", 0.6623, 0.5849, 0.8298], ["O", 0.134, 0.4648, 0.7285], ["O", 0.6689, 0.8143, 0.6254], ["O", 0.1699, 0.7485, 0.8679], ["Al", 0.5823, 0.5139, 0.7603], ["O", 0.6944, 0.6871, 0.775], ["O", 0.2152, 0.3629, 0.9628], ["Al", 0.2768, 0.2804, 0.7503], ["Al", 0.005, 0.6012, 0.8764], ["Al", 0.6882, 0.0533, 0.9459], ["O", 0.169, 0.5582, 0.6735], ["O", 0.7026, 0.3406, 0.6255], ["Al", 0.9332, 0.4383, 0.7927], ["O", 0.1709, 0.0267, 0.6726], ["O", 0.479, 0.92, 0.8027], ["Al", 0.9122, 0.3325, 0.9385], ["Al", 0.2133, 0.1936, 0.6864], ["O", 0.6446, 0.6304, 0.674], ["Al", 0.3025, 0.1173, 0.9009], ["Al", 0.3594, 0.8444, 0.7744], ["Al", 0.1587, 0.3355, 0.8268], ["O", 0.8415, 0.1858, 0.9619], ["O", 0.3244, 0.3727, 0.8169], ["Al", 0.6648, 0.6567, 0.638], ["O", 0.0335, 0.3085, 0.9173], ["Al", 0.9977, 0.3091, 0.7455], ["O", 0.7519, 0.8919, 0.8234], ["Al", 0.8528, 0.3433, 0.6355], ["Al", 0.2192, 0.7946, 0.9029], ["Al", 0.1767, 0.2866, 0.9296], ["Al", 0.3162, 0.566, 0.7396], ["Al", 0.0164, 0.4423, 0.6982], ["O", 0.0296, 0.3887, 0.8164], ["O", 0.8865, 0.2084, 0.6232], ["O", 0.4806, 0.1995, 0.9138], ["O", 0.3192, 0.6694, 0.6267], ["Al", 0.5877, 0.9383, 0.8303], ["O", 0.9405, 0.7651, 0.7444], ["O", 0.7621, 0.2813, 0.9188], ["O", 0.3822, 0.8133, 0.9095], ["O", 0.3121, 0.1908, 0.6225], ["Al", 0.4866, 0.1663, 0.8524], ["O", 0.5375, 0.0535, 0.9615], ["Al", 0.9946, 0.6494, 0.948], ["O", 0.1988, 0.8361, 0.7843], ["O", 0.708, 0.8098, 0.7222], ["Al", 0.8743, 0.5826, 0.7372], ["O", 0.9141, 0.1815, 0.8602], ["O", 0.1092, 0.2609, 0.7608], ["O", 0.4455, 0.1681, 0.8177], ["O", 0.8172, 0.6661, 0.626], ["O", 0.3248, 0.1211, 0.9637], ["O", 0.208, 0.3801, 0.6248], ["O", 0.7824, 0.0466, 0.6657], ["O", 0.5314, 0.3606, 0.7786], ["Al", 0.9514, 0.1274, 0.6475], ["Sr", 0.6107, 0.3938, 0.6857], ["Al", 0.7763, 0.1708, 0.6894], ["O", 0.8642, 0.3403, 0.6716], ["Al", 0.493, 0.1777, 0.9498], ["O", 0.6281, 0.3386, 0.9639], ["O", 0.9148, 0.9773, 0.7673], ["O", 0.5291, 0.8092, 0.6728], ["O", 0.6755, 0.4887, 0.9131], ["O", 0.1762, 0.1341, 0.9203], ["Al", 0.4546, 0.9792, 0.7125], ["Al", 0.6553, 0.3336, 0.9013], ["Al", 0.5912, 0.7207, 0.6964], ["O", 0.2654, 0.1989, 0.7201], ["Sr", 0.4628, 0.5592, 0.8707], ["O", 0.7457, 0.1249, 0.8227], ["O", 0.4085, 0.6322, 0.7076], ["O", 0.1901, 0.3859, 0.8621], ["O", 0.834, 0.6329, 0.9615], ["O", 0.9525, 0.5575, 0.7078], ["Al", 0.0217, 0.7613, 0.7776], ["O", 0.0778, 0.2171, 0.6724], ["O", 0.5341, 0.8124, 0.8581], ["Al", 0.8689, 0.3011, 0.8399], ["Al", 0.6269, 0.9252, 0.6459], ["Al", 0.7635, 0.7419, 0.8108], ["O", 0.5231, 0.5115, 0.9632], ["O", 0.8713, 0.6133, 0.8631], ["O", 0.9477, 0.5757, 0.7717]]}, "structure_after_r2scan": {"lattice_angstrom": [[9.567, 5.524, 0.0], [-9.567, 5.524, 0.0], [0.0, 0.0, 47.82]], "sites_fractional": [["Ga", 0.0026, 0.5046, 0.5845], ["Ga", 0.1676, 0.8386, 0.5885], ["Ga", 0.997, 0.0019, 0.5862], ["Ga", 0.1694, 0.3377, 0.5852], ["Ga", 0.3359, 0.6718, 0.5883], ["Ga", 0.3345, 0.1685, 0.5846], ["Ga", 0.5018, 0.502, 0.5842], ["Ga", 0.6646, 0.8304, 0.5863], ["Ga", 0.5086, 0.0018, 0.5892], ["Ga", 0.6696, 0.3353, 0.5877], ["Ga", 0.8353, 0.6683, 0.5885], ["Ga", 0.837, 0.1696, 0.5851], ["N", 0.1692, 0.6734, 0.5739], ["N", 0.3396, 0.0023, 0.5746], ["N", 0.165, 0.1686, 0.5725], ["N", 0.3356, 0.5048, 0.5727], ["N", 0.5004, 0.8329, 0.5734], ["N", 0.5031, 0.3344, 0.5731], ["N", 0.669, 0.6677, 0.5727], ["N", 0.8306, 0.9993, 0.5735], ["N", 0.6699, 0.1691, 0.5732], ["N", 0.8354, 0.5035, 0.5733], ["N", 0.9997, 0.8363, 0.5738], ["N", 0.0042, 0.3374, 0.5721], ["Ga", 0.1677, 0.6684, 0.5329], ["Ga", 0.3346, 0.9994, 0.5333], ["Ga", 0.166, 0.1669, 0.532], ["Ga", 0.3336, 0.5014, 0.5322], ["Ga", 0.4996, 0.8332, 0.5329], ["Ga", 0.5012, 0.3334, 0.5322], ["Ga", 0.6678, 0.6673, 0.5323], ["Ga", 0.8328, 0.9996, 0.5324], ["Ga", 0.6662, 0.1666, 0.5328], ["Ga", 0.8331, 0.5007, 0.5327], ["Ga", 0.9997, 0.833, 0.533], ["Ga", 0.0007, 0.3339, 0.5317], ["N", 0.0, 0.5, 0.519], ["N", 0.1667, 0.8333, 0.519], ["N", 0.0, 0.0, 0.519], ["N", 0.1667, 0.3333, 0.519], ["N", 0.3333, 0.6667, 0.519], ["N", 0.3333, 0.1667, 0.519], ["N", 0.5, 0.5, 0.519], ["N", 0.6667, 0.8333, 0.519], ["N", 0.5, 0.0, 0.519], ["N", 0.6667, 0.3333, 0.519], ["N", 0.8333, 0.6667, 0.519], ["N", 0.8333, 0.1667, 0.519], ["Ga", 0.0, 0.5, 0.4781], ["Ga", 0.1667, 0.8333, 0.4781], ["Ga", 0.0, 0.0, 0.4781], ["Ga", 0.1667, 0.3333, 0.4781], ["Ga", 0.3333, 0.6667, 0.4781], ["Ga", 0.3333, 0.1667, 0.4781], ["Ga", 0.5, 0.5, 0.4781], ["Ga", 0.6667, 0.8333, 0.4781], ["Ga", 0.5, 0.0, 0.4781], ["Ga", 0.6667, 0.3333, 0.4781], ["Ga", 0.8333, 0.6667, 0.4781], ["Ga", 0.8333, 0.1667, 0.4781], ["N", 0.1667, 0.6667, 0.4647], ["N", 0.3333, 1.0, 0.4647], ["N", 0.1667, 0.1667, 0.4647], ["N", 0.3333, 0.5, 0.4647], ["N", 0.5, 0.8333, 0.4647], ["N", 0.5, 0.3333, 0.4647], ["N", 0.6667, 0.6667, 0.4647], ["N", 0.8333, 1.0, 0.4647], ["N", 0.6667, 0.1667, 0.4647], ["N", 0.8333, 0.5, 0.4647], ["N", 0.0, 0.8333, 0.4647], ["N", 1.0, 0.3333, 0.4647], ["Ga", 0.1667, 0.6667, 0.4238], ["Ga", 0.3333, 1.0, 0.4238], ["Ga", 0.1667, 0.1667, 0.4238], ["Ga", 0.3333, 0.5, 0.4238], ["Ga", 0.5, 0.8333, 0.4238], ["Ga", 0.5, 0.3333, 0.4238], ["Ga", 0.6667, 0.6667, 0.4238], ["Ga", 0.8333, 1.0, 0.4238], ["Ga", 0.6667, 0.1667, 0.4238], ["Ga", 0.8333, 0.5, 0.4238], ["Ga", 0.0, 0.8333, 0.4238], ["Ga", 1.0, 0.3333, 0.4238], ["N", 0.0, 0.5, 0.4104], ["N", 0.1667, 0.8333, 0.4104], ["N", 0.0, 0.0, 0.4104], ["N", 0.1667, 0.3333, 0.4104], ["N", 0.3333, 0.6667, 0.4104], ["N", 0.3333, 0.1667, 0.4104], ["N", 0.5, 0.5, 0.4104], ["N", 0.6667, 0.8333, 0.4104], ["N", 0.5, 0.0, 0.4104], ["N", 0.6667, 0.3333, 0.4104], ["N", 0.8333, 0.6667, 0.4104], ["N", 0.8333, 0.1667, 0.4104], ["Ga", 0.0, 0.5, 0.3695], ["Ga", 0.1667, 0.8333, 0.3695], ["Ga", 0.0, 0.0, 0.3695], ["Ga", 0.1667, 0.3333, 0.3695], ["Ga", 0.3333, 0.6667, 0.3695], ["Ga", 0.3333, 0.1667, 0.3695], ["Ga", 0.5, 0.5, 0.3695], ["Ga", 0.6667, 0.8333, 0.3695], ["Ga", 0.5, 0.0, 0.3695], ["Ga", 0.6667, 0.3333, 0.3695], ["Ga", 0.8333, 0.6667, 0.3695], ["Ga", 0.8333, 0.1667, 0.3695], ["N", 0.1667, 0.6667, 0.3561], ["N", 0.3333, 1.0, 0.3561], ["N", 0.1667, 0.1667, 0.3561], ["N", 0.3333, 0.5, 0.3561], ["N", 0.5, 0.8333, 0.3561], ["N", 0.5, 0.3333, 0.3561], ["N", 0.6667, 0.6667, 0.3561], ["N", 0.8333, 1.0, 0.3561], ["N", 0.6667, 0.1667, 0.3561], ["N", 0.8333, 0.5, 0.3561], ["N", 0.0, 0.8333, 0.3561], ["N", 1.0, 0.3333, 0.3561], ["H", 0.3333, 1.0, 0.3348], ["H", 0.1667, 0.1667, 0.3348], ["H", 0.3333, 0.5, 0.3348], ["H", 0.5, 0.8333, 0.3348], ["H", 0.6667, 0.6667, 0.3348], ["H", 0.6667, 0.1667, 0.3348], ["H", 0.8333, 0.5, 0.3348], ["H", 0.0, 0.8333, 0.3348], ["H", 1.0, 0.3333, 0.3348], ["Ga", 0.9958, 0.4922, 0.0003], ["Ga", 0.1613, 0.8272, 0.0002], ["Ga", 0.9969, 0.9952, 0.9999], ["Ga", 0.1721, 0.3333, 0.9998], ["Ga", 0.3373, 0.6637, 0.9975], ["Ga", 0.3251, 0.1591, 0.0021], ["Ga", 0.4991, 0.4979, 0.0011], ["Ga", 0.6633, 0.8397, 0.9973], ["Ga", 0.5007, 0.0001, 0.0], ["Ga", 0.6623, 0.3309, 0.0024], ["Ga", 0.8333, 0.6672, 0.0008], ["Ga", 0.8352, 0.1653, 0.0012], ["N", 0.1663, 0.6604, 0.0115], ["N", 0.3305, 0.9926, 0.0137], ["N", 0.1629, 0.1641, 0.0141], ["N", 0.3356, 0.501, 0.0139], ["N", 0.4961, 0.8328, 0.0131], ["N", 0.4935, 0.3286, 0.0146], ["N", 0.6668, 0.6714, 0.012], ["N", 0.8314, 0.9977, 0.0132], ["N", 0.6675, 0.1663, 0.014], ["N", 0.8316, 0.4974, 0.0139], ["N", 0.998, 0.8289, 0.0146], ["N", 0.0027, 0.3316, 0.0131], ["Ga", 0.1676, 0.6661, 0.0534], ["Ga", 0.3332, 0.9985, 0.0544], ["Ga", 0.1658, 0.1665, 0.0545], ["Ga", 0.3336, 0.5006, 0.0542], ["Ga", 0.4993, 0.8329, 0.0537], ["Ga", 0.4987, 0.3329, 0.055], ["Ga", 0.667, 0.6685, 0.0536], ["Ga", 0.8328, 0.9989, 0.0539], ["Ga", 0.6666, 0.1662, 0.0546], ["Ga", 0.8335, 0.5001, 0.0546], ["Ga", 0.9999, 0.8331, 0.0547], ["Ga", 0.0008, 0.3332, 0.0542], ["N", 0.0, 0.5, 0.0677], ["N", 0.1667, 0.8333, 0.0677], ["N", 0.0, 0.0, 0.0677], ["N", 0.1667, 0.3333, 0.0677], ["N", 0.3333, 0.6667, 0.0677], ["N", 0.3333, 0.1667, 0.0677], ["N", 0.5, 0.5, 0.0677], ["N", 0.6667, 0.8333, 0.0677], ["N", 0.5, 0.0, 0.0677], ["N", 0.6667, 0.3333, 0.0677], ["N", 0.8333, 0.6667, 0.0677], ["N", 0.8333, 0.1667, 0.0677], ["Ga", 0.0, 0.5, 0.1086], ["Ga", 0.1667, 0.8333, 0.1086], ["Ga", 0.0, 0.0, 0.1086], ["Ga", 0.1667, 0.3333, 0.1086], ["Ga", 0.3333, 0.6667, 0.1086], ["Ga", 0.3333, 0.1667, 0.1086], ["Ga", 0.5, 0.5, 0.1086], ["Ga", 0.6667, 0.8333, 0.1086], ["Ga", 0.5, 0.0, 0.1086], ["Ga", 0.6667, 0.3333, 0.1086], ["Ga", 0.8333, 0.6667, 0.1086], ["Ga", 0.8333, 0.1667, 0.1086], ["N", 0.1667, 0.6667, 0.122], ["N", 0.3333, 1.0, 0.122], ["N", 0.1667, 0.1667, 0.122], ["N", 0.3333, 0.5, 0.122], ["N", 0.5, 0.8333, 0.122], ["N", 0.5, 0.3333, 0.122], ["N", 0.6667, 0.6667, 0.122], ["N", 0.8333, 1.0, 0.122], ["N", 0.6667, 0.1667, 0.122], ["N", 0.8333, 0.5, 0.122], ["N", 0.0, 0.8333, 0.122], ["N", 1.0, 0.3333, 0.122], ["Ga", 0.1667, 0.6667, 0.1629], ["Ga", 0.3333, 1.0, 0.1629], ["Ga", 0.1667, 0.1667, 0.1629], ["Ga", 0.3333, 0.5, 0.1629], ["Ga", 0.5, 0.8333, 0.1629], ["Ga", 0.5, 0.3333, 0.1629], ["Ga", 0.6667, 0.6667, 0.1629], ["Ga", 0.8333, 1.0, 0.1629], ["Ga", 0.6667, 0.1667, 0.1629], ["Ga", 0.8333, 0.5, 0.1629], ["Ga", 0.0, 0.8333, 0.1629], ["Ga", 1.0, 0.3333, 0.1629], ["N", 0.0, 0.5, 0.1763], ["N", 0.1667, 0.8333, 0.1763], ["N", 0.0, 0.0, 0.1763], ["N", 0.1667, 0.3333, 0.1763], ["N", 0.3333, 0.6667, 0.1763], ["N", 0.3333, 0.1667, 0.1763], ["N", 0.5, 0.5, 0.1763], ["N", 0.6667, 0.8333, 0.1763], ["N", 0.5, 0.0, 0.1763], ["N", 0.6667, 0.3333, 0.1763], ["N", 0.8333, 0.6667, 0.1763], ["N", 0.8333, 0.1667, 0.1763], ["Ga", 0.0, 0.5, 0.2172], ["Ga", 0.1667, 0.8333, 0.2172], ["Ga", 0.0, 0.0, 0.2172], ["Ga", 0.1667, 0.3333, 0.2172], ["Ga", 0.3333, 0.6667, 0.2172], ["Ga", 0.3333, 0.1667, 0.2172], ["Ga", 0.5, 0.5, 0.2172], ["Ga", 0.6667, 0.8333, 0.2172], ["Ga", 0.5, 0.0, 0.2172], ["Ga", 0.6667, 0.3333, 0.2172], ["Ga", 0.8333, 0.6667, 0.2172], ["Ga", 0.8333, 0.1667, 0.2172], ["N", 0.1667, 0.6667, 0.2306], ["N", 0.3333, 1.0, 0.2306], ["N", 0.1667, 0.1667, 0.2306], ["N", 0.3333, 0.5, 0.2306], ["N", 0.5, 0.8333, 0.2306], ["N", 0.5, 0.3333, 0.2306], ["N", 0.6667, 0.6667, 0.2306], ["N", 0.8333, 1.0, 0.2306], ["N", 0.6667, 0.1667, 0.2306], ["N", 0.8333, 0.5, 0.2306], ["N", 0.0, 0.8333, 0.2306], ["N", 1.0, 0.3333, 0.2306], ["H", 0.3333, 1.0, 0.252], ["H", 0.1667, 0.1667, 0.252], ["H", 0.3333, 0.5, 0.252], ["H", 0.5, 0.8333, 0.252], ["H", 0.6667, 0.6667, 0.252], ["H", 0.6667, 0.1667, 0.252], ["H", 0.8333, 0.5, 0.252], ["H", 0.0, 0.8333, 0.252], ["H", 1.0, 0.3333, 0.252], ["Al", 0.6653, 0.4976, 0.9477], ["Al", 0.3343, 0.6953, 0.6828], ["O", 0.6772, 0.487, 0.7345], ["Sr", 0.0708, 0.7636, 0.6752], ["O", 0.3008, 0.1303, 0.8658], ["O", 0.2279, 0.1392, 0.7798], ["Al", 0.024, 0.3145, 0.881], ["Al", 0.0459, 0.0916, 0.7815], ["O", 0.9352, 0.407, 0.8719], ["O", 0.3189, 0.4068, 0.9135], ["O", 0.9327, 0.7795, 0.8069], ["O", 0.8579, 0.2876, 0.7686], ["O", 0.315, 0.6697, 0.7623], ["Sr", 0.5939, 0.1533, 0.782], ["Al", 0.8573, 0.0513, 0.8319], ["O", 0.9702, 0.4796, 0.9601], ["Al", 0.1625, 0.0244, 0.6371], ["Al", 0.4002, 0.5266, 0.9407], ["O", 0.6215, 0.955, 0.9131], ["O", 0.4303, 0.9654, 0.7481], ["O", 0.3846, 0.4501, 0.7502], ["Al", 0.7273, 0.4788, 0.843], ["Al", 0.7974, 0.8045, 0.7505], ["O", 0.5499, 0.9934, 0.6254], ["O", 0.3754, 0.6597, 0.9597], ["O", 0.8911, 0.2406, 0.7145], ["O", 0.5229, 0.659, 0.918], ["O", 0.6189, 0.3215, 0.8648], ["O", 0.0093, 0.9829, 0.9631], ["O", 0.7863, 0.3812, 0.8204], ["O", 0.5887, 0.1071, 0.698], ["O", 0.0252, 0.1294, 0.817], ["O", 0.5002, 0.4953, 0.6236], ["O", 0.0067, 0.0289, 0.6256], ["Al", 0.5036, 0.9035, 0.8845], ["O", 0.2178, 0.9404, 0.9148], ["Al", 0.1674, 0.5081, 0.6378], ["O", 0.1553, 0.8713, 0.6256], ["O", 0.3069, 0.8303, 0.6943], ["O", 0.0393, 0.6422, 0.9135], ["Al", 0.3437, 0.3502, 0.6373], ["O", 0.3594, 0.3212, 0.6717], ["Al", 0.1482, 0.9855, 0.946], ["O", 0.0065, 0.4832, 0.6239], ["Al", 0.5074, 0.791, 0.9338], ["O", 0.6429, 0.8902, 0.9613], ["O", 0.4838, 0.0299, 0.8682], ["Sr", 0.1813, 0.9039, 0.8326], ["Al", 0.3715, 0.256, 0.8025], ["O", 0.1197, 0.8055, 0.9618], ["O", 0.646, 0.5674, 0.8301], ["O", 0.1188, 0.4465, 0.7283], ["O", 0.658, 0.8041, 0.6256], ["O", 0.1598, 0.7353, 0.868], ["Al", 0.5651, 0.4957, 0.7608], ["O", 0.6782, 0.6691, 0.7755], ["O", 0.2125, 0.3591, 0.9628], ["Al", 0.2639, 0.2634, 0.7512], ["Al", 0.993, 0.5911, 0.8766], ["Al", 0.6813, 0.0577, 0.9431], ["O", 0.1579, 0.5481, 0.6737], ["O", 0.6969, 0.3336, 0.6251], ["Al", 0.9158, 0.4183, 0.7934], ["O", 0.1615, 0.0168, 0.6729], ["O", 0.4734, 0.9003, 0.8008], ["Al", 0.9036, 0.3223, 0.9392], ["Al", 0.2022, 0.1826, 0.687], ["O", 0.6311, 0.6171, 0.6742], ["Al", 0.2923, 0.1143, 0.901], ["Al", 0.3453, 0.8282, 0.7739], ["Al", 0.1419, 0.3188, 0.8274], ["O", 0.8366, 0.1774, 0.9623], ["O", 0.3061, 0.3565, 0.8165], ["Al", 0.6555, 0.6469, 0.6384], ["O", 0.0256, 0.3025, 0.9178], ["Al", 0.9821, 0.2915, 0.7456], ["O", 0.7386, 0.8741, 0.8231], ["Al", 0.8458, 0.3355, 0.6357], ["Al", 0.2112, 0.7865, 0.9028], ["Al", 0.1697, 0.2812, 0.9299], ["Al", 0.3004, 0.5481, 0.7393], ["Al", 0.0028, 0.4286, 0.6985], ["O", 0.0106, 0.3695, 0.8174], ["O", 0.88, 0.2007, 0.6233], ["O", 0.4703, 0.201, 0.9148], ["O", 0.3107, 0.6606, 0.6265], ["Al", 0.5857, 0.9064, 0.8263], ["O", 0.9268, 0.7481, 0.7455], ["O", 0.7416, 0.2435, 0.9207], ["O", 0.3688, 0.7935, 0.9097], ["O", 0.3046, 0.1834, 0.6227], ["Al", 0.4649, 0.1613, 0.854], ["O", 0.529, 0.0484, 0.9611], ["Al", 0.9857, 0.6427, 0.9477], ["O", 0.1871, 0.8202, 0.7854], ["O", 0.6947, 0.7914, 0.7225], ["Al", 0.8602, 0.5658, 0.738], ["O", 0.9021, 0.1678, 0.8613], ["O", 0.094, 0.2426, 0.7606], ["O", 0.4289, 0.1509, 0.8187], ["O", 0.8092, 0.6602, 0.6261], ["O", 0.3154, 0.1148, 0.964], ["O", 0.2009, 0.3732, 0.6249], ["O", 0.7709, 0.0355, 0.6657], ["O", 0.5083, 0.3392, 0.7785], ["Al", 0.9413, 0.1173, 0.6479], ["Sr", 0.5923, 0.3778, 0.6874], ["Al", 0.7625, 0.1586, 0.6893], ["O", 0.8553, 0.3286, 0.6717], ["Al", 0.4834, 0.1724, 0.9503], ["O", 0.623, 0.331, 0.9642], ["O", 0.8963, 0.9612, 0.7676], ["O", 0.5168, 0.7971, 0.6731], ["O", 0.7013, 0.4775, 0.9143], ["O", 0.1655, 0.1267, 0.921], ["Al", 0.4402, 0.969, 0.7127], ["Al", 0.6485, 0.3135, 0.9018], ["Al", 0.577, 0.7064, 0.6967], ["O", 0.258, 0.1867, 0.7205], ["Sr", 0.4397, 0.5487, 0.8702], ["O", 0.7266, 0.1015, 0.8247], ["O", 0.3943, 0.617, 0.7076], ["O", 0.1755, 0.3775, 0.8622], ["O", 0.8286, 0.6294, 0.9619], ["O", 0.9387, 0.5431, 0.7084], ["Al", 0.0099, 0.744, 0.7784], ["O", 0.0666, 0.2055, 0.6729], ["O", 0.5203, 0.8094, 0.8571], ["Al", 0.8504, 0.2836, 0.841], ["Al", 0.6141, 0.9132, 0.6462], ["Al", 0.7509, 0.7221, 0.8109], ["O", 0.5203, 0.5025, 0.9624], ["O", 0.8666, 0.6061, 0.8606], ["O", 0.9342, 0.5581, 0.7725]]}, "definitions": "The barrier for holes is the channel's valence edge less the insulator's, and that for electrons is the insulator's conduction edge less the channel's. By our own rule, the glass's valence edge passes over one filled level for every 20 anions, which in oxides usually puts it 0.2 to 0.7 eV under the highest, and with nitrogen can put it further. Its conduction edge passes over up to as many empty levels that are spread over fewer than ten atoms.", "run_times": ["r²SCAN and HSE06 on the channel's crystal (4 atoms): 11 s on 16 vCPUs (Intel Xeon).", "melt, quench and vibrations of the glass with PET-MAD, 6 runs (120 atoms): 1,367 to 4,129 s each on 4 vCPUs (AMD EPYC, Intel Xeon).", "r²SCAN relaxation of the glass in the DFT code, 6 runs (120 atoms): 89 to 369 s each on 16 vCPUs (AMD EPYC, Intel Xeon).", "levels of the glass in the DFT code, once with HSE06 and twice with dielectric-dependent PBE0, 6 runs (120 atoms): 145 to 418 s each on 16 vCPUs (AMD EPYC, Intel Xeon).", "melt and quench of the insulator on the channel with PET-MAD, 10 runs (302 atoms): 867 to 3,947 s each on 16 vCPUs (AMD EPYC, Intel Xeon).", "r²SCAN relaxation of the stack in the DFT code, 10 runs (392 atoms): 369 to 1,184 s each on 16 vCPUs (Intel Xeon)."]}